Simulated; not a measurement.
{"material": "monolayer BiOI on W(110)", "family": "contacts to monolayer semiconductors", "design": {"channel": "BiOI", "contact": "W", "face": null}, "system": "monolayer BiOI on W(110)", "channel": "BiOI", "contact": "W", "contact_structure": "bcc", "contact_face": "(110)", "method": "One unstrained sheet on a slab of the contact, relaxed in r²SCAN+rVV10 by our DFT code, with 0.1 eV of Gaussian smearing, from a structure that the learned potential PET-MAD had chosen and relaxed. The Fermi level and the electrostatic potential are from r²SCAN+rVV10 single points in our DFT code. The work of separation is from r²SCAN+rVV10 single points on the whole and its two parts, in our DFT code. The free sheet's HSE06 band edges, from our DFT code, with spin–orbit shifts from HSE06 runs with and without the coupling in our DFT code, are placed by the electrostatic potential at the sheet's innermost atoms. The values are the cells' weighted mean. The check against measurements used spin–orbit shifts from r²SCAN+rVV10 in VASP, and wasn't repeated with the shifts that are used here.", "check_against_measurements": {"summary": "Against published spectra of 18 monolayers on clean conductors (such as those of Bruix et al.), hole barriers were 0.20 eV off (root mean square, and 0.64 at worst), and the change from one channel to another 0.13 eV off, while three monolayer transistors' electron barriers (Xing et al. and Liu et al.) were 0.16 to 0.63 eV under the calculated ones. The change from one contact to another is much less sure: in those spectra it was 0.23 eV off, no better than predicting no change (0.20), and in devices, mostly of thicker flakes that were calculated as one sheet, it was 0.34 eV off against 0.42, a gain that rests on one laboratory's series, with only 5 of 14 large calculated changes measured at half their size or more. One more measured contact gave no result, as its relaxation didn't settle. A later comparison, with one spectrum each of MoSSe, WSSe, PtTe₂, phosphorene, arsenene and PbI₂ (such as that of Sakano et al.), was worse: their hole barriers were 0.38 eV off (0.73 for phosphorene), and a change of channel 0.41 eV, against 0.73 for predicting none. Beyond those, only the dichalcogenides of Mo and W, PtSe₂, InSe and GaSe were compared. The other properties, the metallic compounds and most of the other contacts weren't.", "properties": {"electron barrier": {"bar": "missed, with an error of 0.23 eV in a change of contact in spectra, against 0.20 for predicting no change, though it met the bar in devices and, over all the spectra, for a change of channel", "least_change_taken_as_resolved": "0.45 eV"}, "hole barrier": {"bar": "missed, with an error of 0.23 eV in a change of contact in spectra, against 0.20 for predicting no change, though it met the bar in devices and, over all the spectra, for a change of channel", "least_change_taken_as_resolved": "0.45 eV"}}, "failed": {"a barrier's change between two contacts, against spectra": "an error in a change of 0.23 eV, against a bar of 0.40 and 0.20 for predicting no change, though it beat that against devices"}}, "limits": "This is an ideal, clean and static contact to an undoped sheet, unlike a metal that is evaporated straight onto one. The free sheet's edges are moved rigidly, which leaves out the contact's screening of the gap and the mixing of their states. Barriers read from transistors can be far lower. Only pure Fe, Co and Ni have spin, and no charge density wave is looked for, though a contact's free top layer can relax into one. The sheet can shift one thin slab's work function by up to about 0.3 eV.", "caution": "Some of these results are doubtful; see the notes after them.", "definitions": "The electron barrier is the sheet's conduction edge less the Fermi level, and the hole barrier the Fermi level less its valence edge. The spacing is between the two facing planes of atoms. The work of separation parts the two without letting either relax.", "free_sheet": {"structure": "matlockite type", "lattice_A": [3.984, 3.984], "ionisation_energy_eV": 6.767, "electron_affinity_eV": 4.824}, "values": {"electron_barrier_eV": -0.669, "hole_barrier_eV": 2.613, "work_function_of_slab_underside_eV": 5.003, "vacuum_level_change_on_adding_sheet_eV": -0.803, "rigid_work_of_separation_J_per_m2": 0.825, "spacing_between_outer_planes_A": 2.652}, "cells": [{"contact_thickness": "4 planes", "contact_strains": [0.0291, -0.0297], "area_A2": 63.5, "weight": 0.5, "values": {"electron_barrier_eV": -0.671, "hole_barrier_eV": 2.614, "work_function_of_slab_underside_eV": 5.033, "vacuum_level_change_on_adding_sheet_eV": -0.836, "rigid_work_of_separation_J_per_m2": 0.817, "spacing_between_outer_planes_A": 2.649}, "largest_force_eV_per_A": 0.019, "structure_from_learned_potential": {"cell_A": [[7.969, 0.0, 0.0], [0.0, 7.969, 0.0], [0.0, 0.0, 29.71]], "symbols": ["Bi", "I", "Bi", "O", "O", "I", "Bi", "I", "Bi", "O", "O", "I", "Bi", "I", "Bi", "O", "O", "I", "Bi", "I", "Bi", "O", "O", "I", "W", "W", "W", "W", "W", "W", "W", "W", "W", "W", "W", "W", "W", "W", "W", "W", "W", "W", "W", "W", "W", "W", "W", "W", "W", "W", "W", "W", "W", "W", "W", "W", "W", "W", "W", "W"], "positions_A": [[5.235, 5.798, 20.842], [7.224, 7.785, 22.706], [7.233, 7.785, 18.393], [5.227, 7.781, 19.579], [7.23, 5.794, 19.584], [5.217, 5.798, 16.343], [5.235, 9.788, 20.835], [7.23, 11.769, 22.71], [7.22, 11.778, 18.413], [5.238, 11.779, 19.579], [7.236, 9.781, 19.582], [5.267, 9.776, 16.517], [9.218, 5.802, 20.841], [11.216, 7.785, 22.709], [11.221, 7.788, 18.418], [9.22, 7.789, 19.587], [11.208, 5.797, 19.579], [9.173, 5.798, 16.291], [9.216, 9.783, 20.842], [11.222, 11.768, 22.707], [11.198, 11.779, 18.395], [9.224, 11.771, 19.586], [11.205, 9.779, 19.576], [9.277, 9.785, 16.041], [5.311, 1.769, 13.643], [2.658, 0.872, 13.552], [-0.001, 0.001, 13.548], [5.299, 4.433, 13.59], [2.661, 3.531, 13.546], [-0.0, 2.658, 13.552], [5.33, 7.072, 13.594], [2.638, 6.201, 13.574], [0.019, 5.299, 13.577], [6.641, 0.885, 11.402], [3.984, 0.0, 11.402], [1.328, 7.084, 11.402], [6.641, 3.542, 11.402], [3.984, 2.656, 11.402], [1.328, 1.771, 11.402], [6.641, 6.198, 11.402], [3.984, 5.313, 11.402], [1.328, 4.427, 11.402], [0.0, 0.0, 9.156], [5.313, 7.084, 9.156], [2.656, 6.198, 9.156], [0.0, 2.656, 9.156], [5.313, 1.771, 9.156], [2.656, 0.885, 9.156], [0.0, 5.313, 9.156], [5.313, 4.427, 9.156], [2.656, 3.542, 9.156], [1.328, 7.084, 7.0], [6.641, 6.198, 7.0], [3.984, 5.313, 7.0], [1.328, 1.771, 7.0], [6.641, 0.885, 7.0], [3.984, 7.969, 7.0], [1.328, 4.427, 7.0], [6.641, 3.542, 7.0], [3.984, 2.656, 7.0]]}, "structure_after_dft": {"cell_A": [[7.969, 0.0, 0.0], [0.0, 7.969, 0.0], [0.0, 0.0, 29.71]], "symbols": ["Bi", "I", "Bi", "O", "O", "I", "Bi", "I", "Bi", "O", "O", "I", "Bi", "I", "Bi", "O", "O", "I", "Bi", "I", "Bi", "O", "O", "I", "W", "W", "W", "W", "W", "W", "W", "W", "W", "W", "W", "W", "W", "W", "W", "W", "W", "W", "W", "W", "W", "W", "W", "W", "W", "W", "W", "W", "W", "W", "W", "W", "W", "W", "W", "W"], "positions_A": [[5.277, 5.791, 20.737], [7.257, 7.788, 22.583], [7.308, 7.789, 18.287], [5.266, 7.779, 19.483], [7.28, 5.784, 19.497], [5.284, 5.789, 16.316], [5.276, 9.779, 20.739], [7.263, 11.768, 22.593], [7.261, 11.769, 18.326], [5.289, 11.775, 19.481], [7.28, 9.785, 19.492], [5.29, 9.773, 16.497], [9.261, 5.794, 20.761], [11.259, 7.788, 22.594], [11.266, 7.784, 18.327], [9.261, 7.79, 19.521], [11.243, 5.802, 19.495], [9.263, 5.792, 16.237], [9.261, 9.776, 20.765], [11.264, 11.768, 22.584], [11.211, 11.764, 18.286], [9.266, 11.764, 19.521], [11.244, 9.768, 19.49], [9.286, 9.777, 16.111], [5.31, 1.772, 13.689], [2.628, 0.89, 13.62], [-0.022, -0.008, 13.613], [5.299, 4.428, 13.662], [2.675, 3.551, 13.614], [0.024, 2.653, 13.62], [5.32, 7.086, 13.662], [2.639, 6.216, 13.644], [0.009, 5.295, 13.642], [6.641, 0.885, 11.461], [3.984, 0.0, 11.461], [1.328, 7.084, 11.461], [6.641, 3.542, 11.461], [3.984, 2.656, 11.461], [1.328, 1.771, 11.461], [6.641, 6.198, 11.461], [3.984, 5.313, 11.461], [1.328, 4.427, 11.461], [0.0, 0.0, 9.216], [5.313, 7.084, 9.216], [2.656, 6.198, 9.216], [0.0, 2.656, 9.216], [5.313, 1.771, 9.216], [2.656, 0.885, 9.216], [0.0, 5.313, 9.216], [5.313, 4.427, 9.216], [2.656, 3.542, 9.216], [1.328, 7.084, 7.047], [6.641, 6.198, 7.047], [3.984, 5.313, 7.047], [1.328, 1.771, 7.047], [6.641, 0.885, 7.047], [3.984, 7.969, 7.047], [1.328, 4.427, 7.047], [6.641, 3.542, 7.047], [3.984, 2.656, 7.047]]}}, {"contact_thickness": "5 planes", "contact_strains": [0.0291, -0.0297], "area_A2": 63.5, "weight": 0.5, "values": {"electron_barrier_eV": -0.668, "hole_barrier_eV": 2.611, "work_function_of_slab_underside_eV": 4.972, "vacuum_level_change_on_adding_sheet_eV": -0.77, "rigid_work_of_separation_J_per_m2": 0.834, "spacing_between_outer_planes_A": 2.655}, "largest_force_eV_per_A": 0.016, "structure_from_learned_potential": {"cell_A": [[7.969, 0.0, 0.0], [0.0, 7.969, 0.0], [0.0, 0.0, 31.957]], "symbols": ["Bi", "I", "Bi", "O", "O", "I", "Bi", "I", "Bi", "O", "O", "I", "Bi", "I", "Bi", "O", "O", "I", "Bi", "I", "Bi", "O", "O", "I", "W", "W", "W", "W", "W", "W", "W", "W", "W", "W", "W", "W", "W", "W", "W", "W", "W", "W", "W", "W", "W", "W", "W", "W", "W", "W", "W", "W", "W", "W", "W", "W", "W", "W", "W", "W", "W", "W", "W", "W", "W", "W", "W", "W", "W"], "positions_A": [[5.235, 5.802, 23.089], [7.225, 7.789, 24.954], [7.233, 7.79, 20.641], [5.228, 7.786, 21.826], [7.23, 5.798, 21.832], [5.216, 5.804, 18.594], [5.235, 9.792, 23.082], [7.231, 11.773, 24.957], [7.221, 11.783, 20.66], [5.239, 11.783, 21.827], [7.237, 9.785, 21.83], [5.267, 9.782, 18.763], [9.218, 5.806, 23.089], [11.217, 7.789, 24.957], [11.222, 7.793, 20.665], [9.221, 7.793, 21.835], [11.208, 5.801, 21.827], [9.172, 5.8, 18.54], [9.217, 9.787, 23.089], [11.223, 11.772, 24.955], [11.199, 11.783, 20.643], [9.224, 11.775, 21.834], [11.206, 9.783, 21.824], [9.278, 9.788, 18.288], [5.311, 1.768, 15.886], [2.658, 0.871, 15.796], [-0.002, 0.001, 15.792], [5.3, 4.433, 15.834], [2.661, 3.531, 15.791], [-0.002, 2.659, 15.797], [5.33, 7.072, 15.838], [2.639, 6.2, 15.818], [0.019, 5.3, 15.822], [6.641, 0.885, 13.649], [3.984, 0.0, 13.649], [1.328, 7.084, 13.649], [6.641, 3.542, 13.649], [3.984, 2.656, 13.649], [1.328, 1.771, 13.649], [6.641, 6.198, 13.649], [3.984, 5.313, 13.649], [1.328, 4.427, 13.649], [0.0, 0.0, 11.398], [5.313, 7.084, 11.398], [2.656, 6.198, 11.398], [0.0, 2.656, 11.398], [5.313, 1.771, 11.398], [2.656, 0.885, 11.398], [0.0, 5.313, 11.398], [5.313, 4.427, 11.398], [2.656, 3.542, 11.398], [1.328, 7.084, 9.156], [6.641, 6.198, 9.156], [3.984, 5.313, 9.156], [1.328, 1.771, 9.156], [6.641, 0.885, 9.156], [3.984, 7.969, 9.156], [1.328, 4.427, 9.156], [6.641, 3.542, 9.156], [3.984, 2.656, 9.156], [2.656, 6.198, 7.0], [0.0, 5.313, 7.0], [5.313, 4.427, 7.0], [2.656, 0.885, 7.0], [0.0, 0.0, 7.0], [5.313, 7.084, 7.0], [2.656, 3.542, 7.0], [0.0, 2.656, 7.0], [5.313, 1.771, 7.0]]}, "structure_after_dft": {"cell_A": [[7.969, 0.0, 0.0], [0.0, 7.969, 0.0], [0.0, 0.0, 31.957]], "symbols": ["Bi", "I", "Bi", "O", "O", "I", "Bi", "I", "Bi", "O", "O", "I", "Bi", "I", "Bi", "O", "O", "I", "Bi", "I", "Bi", "O", "O", "I", "W", "W", "W", "W", "W", "W", "W", "W", "W", "W", "W", "W", "W", "W", "W", "W", "W", "W", "W", "W", "W", "W", "W", "W", "W", "W", "W", "W", "W", "W", "W", "W", "W", "W", "W", "W", "W", "W", "W", "W", "W", "W", "W", "W", "W"], "positions_A": [[5.276, 5.794, 22.967], [7.258, 7.791, 24.815], [7.304, 7.791, 20.518], [5.266, 7.782, 21.712], [7.279, 5.787, 21.731], [5.284, 5.793, 18.552], [5.276, 9.782, 22.97], [7.262, 11.771, 24.822], [7.262, 11.771, 20.555], [5.287, 11.778, 21.71], [7.277, 9.788, 21.726], [5.29, 9.776, 18.728], [9.26, 5.797, 22.99], [11.259, 7.791, 24.823], [11.263, 7.788, 20.555], [9.262, 7.794, 21.748], [11.242, 5.804, 21.728], [9.262, 5.794, 18.476], [9.261, 9.779, 22.993], [11.263, 11.772, 24.816], [11.214, 11.769, 20.516], [9.264, 11.767, 21.748], [11.245, 9.772, 21.724], [9.283, 9.777, 18.356], [5.31, 1.772, 15.925], [2.628, 0.89, 15.852], [-0.022, -0.009, 15.843], [5.3, 4.427, 15.892], [2.674, 3.553, 15.844], [0.024, 2.654, 15.853], [5.318, 7.088, 15.892], [2.638, 6.216, 15.88], [0.01, 5.295, 15.877], [6.641, 0.885, 13.696], [3.984, 0.0, 13.696], [1.328, 7.084, 13.696], [6.641, 3.542, 13.696], [3.984, 2.656, 13.696], [1.328, 1.771, 13.696], [6.641, 6.198, 13.696], [3.984, 5.313, 13.696], [1.328, 4.427, 13.696], [0.0, 0.0, 11.458], [5.313, 7.084, 11.458], [2.656, 6.198, 11.458], [0.0, 2.656, 11.458], [5.313, 1.771, 11.458], [2.656, 0.885, 11.458], [0.0, 5.313, 11.458], [5.313, 4.427, 11.458], [2.656, 3.542, 11.458], [1.328, 7.084, 9.215], [6.641, 6.198, 9.215], [3.984, 5.313, 9.215], [1.328, 1.771, 9.215], [6.641, 0.885, 9.215], [3.984, 7.969, 9.215], [1.328, 4.427, 9.215], [6.641, 3.542, 9.215], [3.984, 2.656, 9.215], [2.656, 6.198, 7.051], [0.0, 5.313, 7.051], [5.313, 4.427, 7.051], [2.656, 0.885, 7.051], [0.0, 0.0, 7.051], [5.313, 7.084, 7.051], [2.656, 3.542, 7.051], [0.0, 2.656, 7.051], [5.313, 1.771, 7.051]]}}], "notes_on_the_results": {"notes": ["in the slab's own method the sheet's conduction edge lies at −0.51 eV from the Fermi level, so with 0.1 eV of smearing electrons enter that band and hold the Fermi level there; the electron barrier uses HSE06's edge with its spin–orbit shift, which lies at −0.16 eV from that one", "a negative electron barrier means that there is none, and its size is overstated, by up to 0.16 eV, since in the slab's own method, which has no spin–orbit coupling, that band begins to fill so much later", "some of the sheet's atoms lie about a bond's length from the contact's, so mixed states may lie in its gap"]}, "run_times": ["starting structure from the learned potential PET-MAD, 2 runs (60 to 69 atoms): 50 to 56 s each on 16 vCPUs (AMD EPYC).", "r²SCAN+rVV10 relaxation in our DFT code, 2 runs (60 to 69 atoms): 296 to 812 s each on 16 vCPUs (AMD EPYC, Intel Xeon).", "r²SCAN+rVV10 single point in our DFT code (60 atoms): 156 s on 16 vCPUs (AMD EPYC).", "r²SCAN+rVV10 single points on the whole and its two parts in our DFT code, 2 runs (60 to 69 atoms): 162 to 219 s each on 16 vCPUs (AMD EPYC, Intel Xeon).", "r²SCAN+rVV10 single point in our DFT code (69 atoms): 149 s on 60 vCPUs (AMD EPYC).", "HSE06 run on the free sheet of BiOI for its spin–orbit shifts, without the coupling, started from r²SCAN, in our DFT code (6 atoms): 30 s on 16 vCPUs (Intel Xeon).", "HSE06 run on the free sheet of BiOI for its spin–orbit shifts, with the coupling, started from r²SCAN, in our DFT code (6 atoms): 369 s on 16 vCPUs (Intel Xeon)."]}